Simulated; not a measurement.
{"formula": "KNaGdNbO5", "space_group": "P4/nmm", "property": "phonon spectrum", "method": {"name": "harmonic phonons by finite displacements in r²SCAN", "program": "The DFT code for the forces and phonopy 4.13 for the interpolation, with our own scripts for the force constants and sums", "known_error": "In our tests of r²SCAN on magnetic insulators, mostly with a U, the highest optical frequency at Γ, without any longitudinal shift, was typically 1% from the measured one and at worst 35% (17 crystals), and the entropy, which lacks the spins' part, up to 22% too low (4)."}, "notes": ["The force constants are from frozen waves at 6 distinct wavevectors, on a superlattice that is at least 11 Å across.", "The LO–TO splitting is from Born charges and ε∞ found by perturbation theory with PBEsol, on the crystal as relaxed in PBEsol, so the longitudinal modes and the highest frequency are less sure than the rest.", "The optical frequencies at Γ are without the shift of the longitudinal modes.", "The sums over the modes are given whether or not the crystal survives to each temperature, and leave out anharmonicity, thermal expansion and the spins' part.", "An instability between the calculated wavevectors could be missed, as could a weak one to a uniform strain.", "The Debye temperature is that of a Debye spectrum with the same mean frequency, and can lie far from the usual one, which rests on the sound waves.", "The dispersion's lines are in the reciprocal axes of the conventional cell, and run from Γ up to the wave that doubles the primitive cell. A point with * is interpolated, which is least sure for the lowest branches, and can make a real mode imaginary. At ζ = 0 the longitudinal modes have their shift for that direction.", "The remaining notes are on the crystal's structure and ground state.", "In a wide-gap oxide of Ti, V, Nb, Ta, Mo or W, the gap in r²SCAN is typically 0 to 15% below the measured edge of absorption, by our tests.", "r²SCAN can choose the wrong magnetic order, or give one to a crystal that really has none."], "caution": "Some of these results are doubtful; see the notes after them.", "values": {"has_imaginary_modes": null, "highest_frequency_cm-1": 843, "optical_frequencies_at_gamma_cm-1": [67, 78, 91, 91, 103, 103, 108, 109, 130, 130, 138, 138, 153, 153, 156, 167, 167, 189, 199, 202, 202, 213, 240, 245, 263, 263, 280, 280, 281, 281, 287, 352, 352, 362, 362, 384, 384, 401, 445, 477, 506, 541, 550, 595, 595, 608, 608, 725, 748, 803, 803], "highest_longitudinal_frequency_at_gamma_cm-1": 839, "frequencies_at_zone_boundary_cm-1": {"M": [16, 16, 87, 87, 103, 103, 112, 112, 114, 114, 144, 144, 147, 147, 156, 156, 163, 163, 164, 164, 213, 213, 245, 245, 257, 257, 260, 260, 276, 276, 281, 281, 288, 288, 381, 381, 388, 388, 397, 397, 455, 455, 468, 468, 582, 582, 615, 615, 644, 644, 707, 707, 796, 796], "Z": [41, 41, 67, 67, 74, 74, 97, 97, 102, 103, 109, 117, 117, 144, 144, 154, 154, 159, 165, 165, 182, 213, 213, 213, 216, 245, 256, 269, 269, 271, 271, 286, 291, 291, 354, 354, 359, 359, 382, 382, 444, 453, 478, 506, 541, 549, 595, 595, 608, 608, 749, 759, 804, 843], "A": [57, 57, 59, 59, 104, 104, 111, 111, 117, 117, 136, 136, 139, 139, 145, 145, 163, 163, 183, 183, 224, 224, 226, 226, 257, 257, 261, 261, 271, 271, 294, 294, 301, 301, 379, 379, 381, 381, 402, 402, 455, 455, 467, 467, 584, 584, 610, 610, 641, 641, 708, 708, 798, 798], "R": [58, 58, 74, 74, 84, 84, 90, 90, 108, 108, 124, 124, 155, 155, 169, 169, 178, 178, 187, 187, 196, 196, 208, 208, 248, 248, 251, 251, 260, 260, 269, 269, 335, 335, 345, 345, 361, 361, 403, 403, 440, 440, 509, 509, 550, 550, 571, 571, 660, 660, 731, 731, 805, 805], "X": [60, 60, 68, 68, 74, 74, 108, 108, 118, 118, 129, 129, 149, 149, 159, 159, 182, 182, 182, 182, 193, 193, 231, 231, 237, 237, 250, 250, 261, 261, 270, 270, 321, 321, 338, 338, 362, 362, 409, 409, 440, 440, 508, 508, 550, 550, 571, 571, 685, 685, 722, 722, 800, 800]}, "dispersion_cm-1": {"(ζ, 0, 0)": {"ζ = 0": [0, 0, 0, 67, 78, 91, 91, 103, 104, 107, 109, 130, 130, 138, 138, 153, 156, 166, 167, 189, 191, 199, 202, 202, 213, 240, 245, 263, 275, 280, 280, 281, 287, 289, 352, 362, 362, 384, 384, 401, 445, 445, 477, 506, 541, 550, 595, 608, 608, 693, 725, 748, 803, 803], "ζ = 1/4*": [37, 37, 64, 66, 85, 87, 97, 108, 110, 111, 127, 128, 139, 152, 154, 155, 156, 171, 175, 185, 191, 198, 209, 213, 227, 242, 246, 248, 268, 275, 275, 283, 301, 306, 347, 356, 358, 375, 384, 420, 431, 450, 484, 519, 535, 548, 582, 596, 638, 697, 723, 737, 801, 802], "ζ = 1/2": [60, 60, 68, 68, 74, 74, 108, 108, 118, 118, 129, 129, 149, 149, 159, 159, 182, 182, 182, 182, 193, 193, 231, 231, 237, 237, 250, 250, 261, 261, 270, 270, 321, 321, 338, 338, 362, 362, 409, 409, 440, 440, 508, 508, 550, 550, 571, 571, 685, 685, 722, 722, 800, 800]}, "(ζ, ζ, 0)": {"ζ = 0": [0, 0, 0, 67, 78, 91, 91, 103, 104, 107, 109, 130, 130, 138, 138, 153, 156, 166, 167, 189, 191, 199, 202, 202, 213, 240, 245, 263, 275, 280, 280, 281, 287, 289, 352, 362, 362, 384, 384, 401, 445, 445, 477, 506, 541, 550, 595, 608, 608, 693, 725, 748, 803, 803], "ζ = 1/4*": [43, 54, 58, 73, 88, 101, 104, 107, 108, 118, 121, 129, 148, 148, 150, 154, 167, 174, 188, 190, 194, 204, 223, 232, 232, 237, 244, 247, 266, 272, 278, 284, 289, 315, 337, 368, 374, 381, 405, 408, 426, 461, 467, 520, 533, 560, 590, 621, 628, 683, 719, 729, 799, 800], "ζ = 1/2": [16, 16, 87, 87, 103, 103, 112, 112, 114, 114, 144, 144, 147, 147, 156, 156, 163, 163, 164, 164, 213, 213, 245, 245, 257, 257, 260, 260, 276, 276, 281, 281, 288, 288, 381, 381, 388, 388, 397, 397, 455, 455, 468, 468, 582, 582, 615, 615, 644, 644, 707, 707, 796, 796]}, "(0, 0, ζ)": {"ζ = 0": [0, 0, 0, 67, 91, 91, 103, 103, 107, 109, 113, 130, 130, 138, 138, 153, 153, 156, 167, 167, 189, 202, 202, 210, 213, 240, 263, 263, 267, 280, 280, 281, 281, 287, 352, 352, 362, 362, 384, 384, 444, 445, 477, 506, 541, 550, 595, 595, 608, 608, 748, 759, 803, 839], "ζ = 1/4*": [25, 25, 47, 70, 80, 80, 103, 103, 106, 109, 109, 121, 121, 141, 141, 154, 154, 158, 166, 166, 188, 208, 208, 210, 213, 243, 262, 265, 265, 275, 275, 286, 287, 287, 353, 353, 361, 361, 383, 383, 443, 450, 478, 506, 541, 550, 595, 595, 608, 608, 748, 759, 804, 841], "ζ = 1/2": [41, 41, 67, 67, 74, 74, 97, 97, 102, 103, 109, 117, 117, 144, 144, 154, 154, 159, 165, 165, 182, 213, 213, 213, 216, 245, 256, 269, 269, 271, 271, 286, 291, 291, 354, 354, 359, 359, 382, 382, 444, 453, 478, 506, 541, 549, 595, 595, 608, 608, 749, 759, 804, 843]}}, "density_of_states": {"bin_width_cm-1": 50, "percent_of_modes": [2, 10, 13, 13, 11, 11, 4, 8, 5, 3, 3, 4, 3, 2, 3, 1, 3]}, "mean_frequency_cm-1": 310, "mean_frequency_by_element_cm-1": {"K": 109, "Na": 242, "Gd": 122, "Nb": 277, "O": 408}, "debye_temperature_of_the_mean_frequency_K": 594, "widest_gap_cm-1": 37, "branch_groups": [{"branches": 50, "range_cm-1": [0, 698], "kinetic_energy_percent": {"O": 53, "Gd": 12, "K": 12, "Na": 12, "Nb": 11}}, {"branches": 2, "range_cm-1": [707, 759], "kinetic_energy_percent": {"O": 87, "Nb": 12}}, {"branches": 2, "range_cm-1": [796, 843], "kinetic_energy_percent": {"O": 93}}], "zero_point_energy_meV_per_atom": 57.6, "vibrational_free_energy_meV_per_atom": {"50 K": 57, "100 K": 55, "200 K": 43, "298 K": 22, "600 K": -79, "1000 K": -269}, "vibrational_entropy_J_per_K_mol_atoms": {"50 K": 2.2, "100 K": 7.1, "200 K": 16.4, "298 K": 23.8, "600 K": 39.2, "1000 K": 51.5}, "isochoric_heat_capacity_J_per_K_mol_atoms": {"50 K": 4.3, "100 K": 10.1, "200 K": 16.8, "298 K": 20.1, "600 K": 23.4, "1000 K": 24.4}, "isochoric_specific_heat_at_298_K_J_per_g_K": 0.462, "mean_on_site_force_constant_N_per_m": {"K": 33, "Na": 84, "Gd": 179, "Nb": 642, "O": 195}, "rms_displacement_along_one_axis_at_298_K_Å": null, "rms_displacement_along_one_axis_at_0_K_Å": null, "rms_displacement_by_axis_at_298_K_Å": null}, "structure": {"origin_choice": 2, "cell": {"a": 5.659, "c": 8.219}, "sites": [["K", "2a", 0.75, 0.25, 0], ["Na", "2c", 0.25, 0.25, 0.2415], ["Gd", "2b", 0.75, 0.25, 0.5], ["Nb", "2c", 0.25, 0.25, 0.74], ["O", "2c", 0.25, 0.25, 0.9643], ["O", "8j", 0.0179, 0.0179, 0.6675]], "relaxed_in": "r²SCAN", "starting_structure": "a calculated one from the Materials Project"}, "ground_state": {"method": "r²SCAN", "program": "dft", "energy_above_hull_meV_per_atom": 0, "magnetic_order": "ferromagnetic", "kind_of_order_is_decided_in_this_method": false}, "notes_on_the_results": {"notes": ["The zone's boundary is listed only where a wave doubles the cell. The softest mode there has 61% of its kinetic energy on K and 22% on O, and moves the atoms mostly along c. K moves furthest.", "A mode at Γ or on the zone's boundary is too soft, beside the calculation's noise, to be sure of its frequency or that it's real, so the displacements are unsettled and may be far off, and the sums at 50 to 200 K are less sure than the rest.", "The forces are those of its calculated ferromagnetic order at 0 K.", "The remaining notes are on the crystal's structure and ground state.", "The magnetic order is undecided, since the lowest states are too close to rank with confidence.", "The gap depends on the order: in r²SCAN and on the same k-points, another state, with opposed spins and no net moment, has a gap that is 0.31 eV wider."]}, "run_times": {"this_property": ["r²SCAN single point (18 atoms, 32 k-points, spin-polarised): 23 s on 4 vCPUs (AMD EPYC).", "r²SCAN single point, 46 runs (spin-polarised): from 7 s (18 atoms, 32 k-points) to 35 s (36 atoms, 16 k-points) on 16 vCPUs (AMD EPYC), summing to 18 min.", "PBEsol single point, 2 runs (18 atoms, spin-polarised): 12 s (36 k-points) and 21 s (150 k-points) on 4 vCPUs (AMD EPYC).", "PBEsol relaxation (18 atoms, 36 k-points, spin-polarised, 7 steps): 24 s on 4 vCPUs (AMD EPYC).", "PBEsol single point with band energies, 2 runs (18 atoms, 150 k-points, spin-polarised): 13 s (bands at 22 k-points) and 14 s (bands at 44 k-points) on 16 vCPUs (AMD EPYC).", "PBEsol DFPT permittivity and Born charges with their ground state (18 atoms, 36 k-points, further k-points of its own for the field's response, spin-polarised): 29 s on 16 vCPUs (AMD EPYC).", "phonopy, phonon spectrum and thermal properties from given force constants (18 atoms): 2 s on 4 vCPUs (AMD EPYC).", "phonopy, phonon density of states from given force constants (18 atoms): 2 s on 4 vCPUs (AMD EPYC).", "phonopy, phonon dispersion from given force constants (18 atoms): 2 s on 4 vCPUs (AMD EPYC).", "Together these used 5.2 vCPU-hours."]}}